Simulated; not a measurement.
{"material": "amorphous SiO₂/largely crystalline HfO₂ with an oxide layer of Ga", "family": "dipole layers between amorphous silica and largely crystalline hafnia", "design": {"dopant": "Ga", "codopant": null, "share": 50}, "added_cations_1e14_per_cm2": {"Ga": 7.26}, "method": "Learned potentials made this structure. NEP89 quenched the two films, and PET-MAD relaxed them, and then, with every mass set to 25 u, melted the middle of the stack at 5000 K, held it at 3200 K for 4.5 ps, cooled it to 1400 K in 9 ps and then to 100 K, and relaxed it. r²SCAN at 500 eV (PAW, Γ point, dipole correction) then relaxed it for up to 12 steps, towards 0.12 eV/Å. Atoms tagged 0 stayed where the potentials put them, and those tagged 2 moved as one body. The undoped stacks' and crystalline oxides' values were calculated beforehand in the DFT code, with the same PAW files. A threshold shift is the vacuum step of a blank, which is the same stack with a layer of HfO₂, less this stack's.", "check_against_measurements": "This method missed its check: for six elements, differences between mean shifts were 0.32 V off, where 0.25 was allowed and predicting no change gives 0.44. That supports a large change's direction, and not its size. The other quantities are unchecked. No measured shift was compared for Ga.", "limits": "There is no silicon channel, gate metal or fixed charge, and the layer was put at the interface by hand. The potentials have no explicit long-range electrostatics. PET-MAD's energies favour large dipoles more than r²SCAN's do, so it probably exaggerates differences between layers. The slab's free faces can set its gap. The melt's height is fixed by an assumed volume for each oxide, which the added thickness mostly repeats.", "note": "This is one small glass. Its step scatters from glass to glass by 0.6 to 1.2 V, depending on the layer, so only the mean of many is a prediction. A state's shares are as the DFT code divides it among the atoms, and another division would give other shares.", "zero_of_the_shifts": "The blank only adds HfO₂ to HfO₂, which should shift nothing, yet its vacuum step lies 0.26 ± 0.05 V from that of the stack with no layer, for an unknown cause. So the zero of these shifts is unsure by about that much, and those from the blank were mostly more negative than the measured ones.", "threshold_shift_of_all_cells_V": {"mean": 0.137, "standard_error": 0.067, "cells": 128, "mean_from_the_stack_with_no_layer": 0.402}, "r2SCAN": {"vacuum_step_hafnia_less_silica_eV": -0.644, "slab_gap_eV": 3.427, "highest_filled_state_shares": {"O": 0.95, "Si": 0.04, "Hf": 0.0, "Ga": 0.0}, "lowest_empty_state_shares": {"O": 0.59, "Si": 0.36, "Hf": 0.02, "Ga": 0.04}, "threshold_shift_V": -0.24, "largest_force_left_eV_per_angstrom": 0.061, "dopants": {"Ga": {"effective_coordination_number": 3.94, "oxygen_bond_angstrom": 1.857, "share_of_its_oxygens_on_Si": 0.19, "share_of_its_oxygens_on_Hf": 0.81}}, "Si_O_Si_bridges": 45, "oxygens_on_one_Si": 6, "O_O_bonds": 0}, "structure_from_the_learned_potentials": {"cell_angstrom": [10.5, 10.5, 29.0], "elements": "O Si O O O O Si O O O Si O O Si O O Si Si Si O O Si O O O Si Si O Si O O O Si O O Si Si O O Si O Si O Si O O O O Si Si O O Si O O Si O O Si O O O O O O O Si O O O Si O O O Hf O O O O O Hf O O Hf O O Hf O O O Hf O O O Hf O O O Hf O Hf O O O O O O O O O O O Hf O O Hf Hf Hf O O Hf O O Hf Hf Hf Hf Hf Hf Hf O O O Hf Hf Hf O O O O O O Hf O Ga Ga Ga Ga O O O Ga O O Ga O O Ga O Ga O O O O", "tags": "01001000101100110111010010110011010010011000100000010010000101110110111111221222111211221221211221211122211212222211212222212122211111112111121211111111111111111111", "positions_angstrom": [[7.891, 5.193, 6.588], [9.403, 1.804, 10.544], [6.822, 0.282, 8.318], [1.609, 0.13, 8.269], [1.834, 1.627, 10.546], [0.536, 1.276, 6.147], [8.693, 3.921, 7.252], [8.406, 7.182, 8.29], [3.173, 8.937, 11.874], [0.491, 7.145, 8.182], [10.154, 4.568, 9.809], [7.868, 1.933, 10.097], [2.058, 3.404, 5.638], [9.74, 7.282, 9.228], [9.834, 6.065, 10.292], [6.892, 8.694, 10.137], [4.563, 2.6, 8.527], [3.502, 7.358, 11.56], [2.87, 4.79, 13.294], [7.21, 6.693, 12.248], [5.439, 8.671, 8.022], [9.531, 9.405, 11.689], [3.94, 5.146, 5.5], [1.858, 6.798, 5.909], [1.262, 4.939, 9.188], [4.308, 0.776, 6.198], [7.942, 6.134, 13.57], [0.168, 9.194, 12.801], [6.03, 9.64, 9.172], [7.02, 7.79, 6.115], [5.691, 9.432, 12.463], [3.86, 1.007, 12.126], [7.302, 1.797, 8.584], [9.852, 8.617, 10.18], [4.41, 7.724, 5.754], [0.564, 7.515, 6.586], [6.633, 8.197, 11.728], [9.622, 7.086, 5.958], [4.414, 2.258, 5.45], [3.163, 2.227, 11.304], [5.705, 2.466, 15.374], [1.221, 1.483, 9.071], [6.127, 2.892, 8.625], [3.434, 6.524, 6.236], [7.728, 4.507, 13.856], [3.928, 3.719, 7.572], [5.436, 10.142, 5.841], [4.317, 1.161, 7.79], [8.194, 6.815, 6.709], [3.628, 3.622, 5.984], [8.135, 2.38, 7.3], [2.786, 6.211, 12.501], [0.884, 2.815, 6.568], [3.536, 6.479, 7.846], [10.122, 1.396, 9.152], [1.424, 10.497, 6.647], [8.848, 4.271, 8.813], [2.868, 0.084, 5.91], [5.616, 8.594, 6.405], [10.075, 3.325, 10.855], [0.703, 9.109, 6.328], [8.107, 8.96, 12.242], [2.863, 3.496, 12.262], [4.828, 10.253, 10.094], [10.112, 3.799, 6.479], [4.017, 2.746, 10.025], [2.257, 6.204, 8.934], [1.507, 2.741, 8.084], [5.067, 7.277, 11.305], [9.575, 0.579, 11.535], [4.403, 10.012, 11.676], [2.602, 7.088, 10.164], [6.715, 8.62, 19.551], [1.285, 4.163, 17.938], [10.069, 0.649, 22.021], [8.321, 10.033, 21.734], [6.525, 3.387, 19.603], [6.569, 9.711, 23.546], [8.32, 7.309, 21.542], [8.317, 2.06, 21.535], [7.704, 3.31, 15.396], [8.173, 1.445, 14.993], [5.13, 1.324, 17.887], [4.818, 8.564, 23.123], [9.87, 5.993, 19.673], [9.923, 9.788, 16.025], [1.318, 8.565, 23.127], [1.317, 4.787, 21.737], [1.514, 9.267, 18.071], [4.818, 10.034, 21.731], [8.318, 3.31, 23.121], [2.948, 1.003, 19.619], [8.319, 4.784, 21.734], [9.899, 3.833, 15.77], [6.492, 4.893, 18.173], [3.07, 2.018, 23.49], [3.073, 7.269, 23.499], [6.355, 4.779, 16.151], [6.568, 5.898, 22.025], [0.091, 6.284, 16.495], [6.333, 10.165, 18.375], [1.034, 1.15, 14.638], [4.816, 4.786, 21.735], [6.565, 7.27, 23.494], [6.567, 2.018, 23.488], [3.34, 6.226, 19.829], [3.363, 0.018, 16.351], [4.814, 7.311, 21.539], [8.116, 6.298, 17.694], [4.816, 2.06, 21.534], [10.065, 2.017, 23.493], [1.318, 10.035, 21.734], [3.068, 0.649, 22.019], [1.315, 7.313, 21.544], [2.935, 3.535, 19.765], [8.234, 2.207, 19.371], [8.32, 8.563, 23.125], [1.519, 7.684, 16.735], [3.067, 9.711, 23.547], [1.315, 2.062, 21.537], [4.817, 3.31, 23.12], [10.07, 9.71, 23.55], [10.066, 7.268, 23.503], [9.851, 4.886, 17.951], [10.068, 5.9, 22.028], [1.222, 2.502, 19.412], [1.316, 3.313, 23.123], [6.57, 0.647, 22.019], [3.067, 5.901, 22.027], [8.358, 7.353, 19.487], [10.107, 0.904, 19.821], [9.42, 8.74, 18.736], [4.447, 9.261, 18.693], [1.214, 2.646, 15.78], [4.898, 7.445, 19.416], [4.658, 2.518, 19.468], [6.567, 4.459, 23.548], [6.535, 6.09, 19.906], [6.62, 0.879, 19.948], [0.912, 1.586, 17.559], [9.889, 3.402, 19.473], [10.068, 4.458, 23.55], [10.251, 10.333, 18.044], [3.066, 4.459, 23.55], [3.047, 10.33, 18.14], [8.206, 10.417, 15.849], [4.406, 1.42, 16.091], [0.01, 5.407, 14.804], [9.58, 6.24, 13.557], [3.196, 2.901, 16.029], [5.583, 6.817, 17.619], [6.916, 7.3, 16.433], [1.562, 4.494, 14.313], [2.882, 6.404, 17.148], [4.69, 4.079, 15.675], [8.224, 0.721, 17.857], [4.582, 4.144, 17.998], [0.688, 9.846, 14.396], [1.728, 8.487, 15.044], [2.917, 5.055, 18.433], [8.131, 3.613, 17.656], [7.394, 7.076, 14.78], [4.194, 4.886, 14.177], [6.965, 9.236, 16.59]]}, "structure_after_r2SCAN": {"cell_angstrom": [10.5, 10.5, 29.0], "elements": "O Si O O O O Si O O O Si O O Si O O Si Si Si O O Si O O O Si Si O Si O O O Si O O Si Si O O Si O Si O Si O O O O Si Si O O Si O O Si O O Si O O O O O O O Si O O O Si O O O Hf O O O O O Hf O O Hf O O Hf O O O Hf O O O Hf O O O Hf O Hf O O O O O O O O O O O Hf O O Hf Hf Hf O O Hf O O Hf Hf Hf Hf Hf Hf Hf O O O Hf Hf Hf O O O O O O Hf O Ga Ga Ga Ga O O O Ga O O Ga O O Ga O Ga O O O O", "tags": "01001000101100110111010010110011010010011000100000010010000101110110111111221222111211221221211221211122211212222211212222212122211111112111121211111111111111111111", "positions_angstrom": [[7.891, 5.193, 6.588], [9.401, 1.81, 10.54], [6.822, 0.282, 8.318], [1.609, 0.13, 8.269], [1.852, 1.583, 10.544], [0.536, 1.276, 6.147], [8.693, 3.921, 7.252], [8.406, 7.182, 8.29], [3.219, 8.95, 11.88], [0.491, 7.145, 8.182], [10.157, 4.57, 9.804], [7.871, 1.948, 10.091], [2.058, 3.404, 5.638], [9.74, 7.282, 9.228], [9.85, 6.071, 10.283], [6.955, 8.736, 10.1], [4.563, 2.6, 8.527], [3.538, 7.388, 11.502], [3.019, 4.789, 13.158], [7.349, 6.639, 11.885], [5.439, 8.671, 8.022], [9.55, 9.395, 11.603], [3.94, 5.146, 5.5], [1.858, 6.798, 5.909], [1.278, 4.952, 9.201], [4.308, 0.776, 6.198], [8.127, 5.991, 13.141], [0.288, 9.112, 12.559], [6.03, 9.64, 9.172], [7.02, 7.79, 6.115], [5.764, 9.416, 12.43], [3.92, 0.995, 12.132], [7.302, 1.797, 8.584], [9.829, 8.651, 10.093], [4.41, 7.724, 5.754], [0.564, 7.515, 6.586], [6.693, 8.177, 11.649], [9.622, 7.086, 5.958], [4.414, 2.258, 5.45], [3.191, 2.178, 11.283], [5.895, 2.346, 14.937], [1.221, 1.483, 9.071], [6.127, 2.892, 8.625], [3.434, 6.524, 6.236], [7.894, 4.367, 13.367], [3.928, 3.719, 7.572], [5.436, 10.142, 5.841], [4.317, 1.161, 7.79], [8.194, 6.815, 6.709], [3.628, 3.622, 5.984], [8.135, 2.38, 7.3], [2.849, 6.202, 12.388], [0.884, 2.815, 6.568], [3.536, 6.479, 7.846], [10.123, 1.402, 9.15], [1.424, 10.497, 6.647], [8.848, 4.271, 8.813], [2.868, 0.084, 5.91], [5.616, 8.594, 6.405], [10.094, 3.324, 10.847], [0.703, 9.109, 6.328], [8.159, 8.931, 12.241], [2.919, 3.478, 12.18], [4.833, 10.242, 10.092], [10.112, 3.799, 6.479], [4.026, 2.711, 10.014], [2.262, 6.217, 8.928], [1.507, 2.741, 8.084], [5.107, 7.311, 11.259], [9.557, 0.571, 11.517], [4.458, 10.004, 11.678], [2.625, 7.155, 10.114], [6.902, 8.485, 19.056], [1.469, 4.022, 17.448], [10.257, 0.514, 21.541], [8.509, 9.898, 21.254], [6.691, 3.247, 19.141], [6.757, 9.576, 23.065], [8.508, 7.174, 21.062], [8.505, 1.924, 21.054], [7.901, 3.176, 14.922], [8.361, 1.312, 14.516], [5.305, 1.177, 17.399], [5.006, 8.428, 22.643], [10.057, 5.87, 19.232], [10.125, 9.687, 15.597], [1.506, 8.43, 22.646], [1.506, 4.651, 21.256], [1.707, 9.167, 17.635], [5.006, 9.899, 21.251], [8.506, 3.175, 22.64], [3.15, 0.86, 19.148], [8.507, 4.649, 21.254], [10.02, 3.743, 15.347], [6.702, 4.751, 17.728], [3.258, 1.883, 23.01], [3.261, 7.134, 23.019], [6.623, 4.647, 15.708], [6.756, 5.763, 21.545], [0.227, 6.213, 16.118], [6.527, 10.03, 17.886], [1.239, 1.091, 14.25], [5.004, 4.651, 21.255], [6.753, 7.135, 23.013], [6.756, 1.883, 23.008], [3.536, 6.072, 19.364], [3.569, -0.149, 15.861], [5.003, 7.175, 21.059], [8.299, 6.156, 17.264], [5.004, 1.924, 21.054], [10.253, 1.882, 23.013], [1.506, 9.9, 21.253], [3.256, 0.514, 21.539], [1.503, 7.177, 21.064], [3.143, 3.399, 19.264], [8.424, 2.074, 18.902], [8.508, 8.427, 22.645], [1.692, 7.567, 16.339], [3.255, 9.576, 23.066], [1.503, 1.927, 21.056], [5.005, 3.175, 22.64], [10.258, 9.574, 23.069], [10.254, 7.132, 23.022], [10.026, 4.757, 17.532], [10.256, 5.765, 21.548], [1.416, 2.373, 18.962], [1.505, 3.178, 22.642], [6.758, 0.512, 21.538], [3.255, 5.766, 21.547], [8.547, 7.236, 19.02], [10.283, 0.776, 19.36], [9.641, 8.598, 18.273], [4.643, 9.126, 18.215], [1.398, 2.59, 15.395], [5.078, 7.313, 18.94], [4.852, 2.357, 18.991], [6.756, 4.324, 23.068], [6.717, 5.958, 19.438], [6.805, 0.744, 19.46], [1.12, 1.449, 17.127], [10.093, 3.273, 19.038], [10.256, 4.323, 23.07], [10.432, 10.218, 17.595], [3.254, 4.324, 23.07], [3.251, 10.203, 17.651], [8.399, 10.263, 15.338], [4.58, 1.273, 15.59], [0.12, 5.349, 14.45], [9.766, 6.083, 13.094], [3.376, 2.74, 15.565], [5.761, 6.664, 17.156], [7.089, 7.163, 15.996], [1.736, 4.498, 14.166], [3.064, 6.308, 16.738], [4.904, 3.945, 15.37], [8.417, 0.598, 17.38], [4.771, 4.011, 17.461], [0.955, 9.779, 14.079], [1.938, 8.346, 14.651], [3.105, 4.917, 17.963], [8.333, 3.464, 17.241], [7.663, 6.914, 14.388], [4.381, 4.897, 13.963], [7.172, 9.094, 16.121]]}, "run_times": ["melt and quench of 2 cells with the learned potential PET-MAD, 64 runs (164 atoms): 2,658 to 6,344 s each on 4 vCPUs (AMD EPYC, Intel Xeon).", "r²SCAN relaxation, 128 runs (164 atoms): 89 to 1,094 s each on 16 vCPUs (AMD EPYC, Intel Xeon).", "HSE06 single point, 4 runs (164 atoms): 358 to 728 s each on 16 vCPUs (AMD EPYC, Intel Xeon)."]}